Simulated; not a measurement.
{"formula": "AgTi2S4", "space_group": "C2/m", "property": "a calculation that gave no result", "of": {"calculation": "magnetocrystalline anisotropy", "settings": {"functional": "r2SCAN", "self-consistent": false}}, "method": {"name": "magnetocrystalline anisotropy, for the crystal as relaxed in r²SCAN", "program": "dft"}, "caution": "The crystal's structure or ground state is in some doubt; see the notes after the results.", "structure": {"cell": {"a": 14.133, "b": 3.461, "c": 5.975, "beta": 113.88}, "sites": [["Ag", "2a", 0, 0, 0], ["Ti", "4i", 0.2515, 0, 0.2448], ["S", "4i", 0.1385, 0, 0.8068], ["S", "4i", 0.3585, 0, 0.6853]], "relaxed_in": "r²SCAN", "starting_structure": "a calculated one from the Alexandria database"}, "ground_state": {"method": "r²SCAN", "program": "dft", "energy_above_hull_meV_per_atom": 19, "magnetic_order": "ferromagnetic", "kind_of_order_is_decided_in_this_method": false}, "notes_on_the_results": {"notes": ["The anisotropy is not settled, since its moments vanish in this functional.", "The remaining notes are on the crystal's structure and ground state.", "The magnetic order is undecided, since the lowest states are too close to rank with confidence. DFT often gives a metal weak moments that the real one lacks, so this one's may not be real."]}, "run_times": {"this_calculation": ["r²SCAN single point with force-theorem magnetic anisotropy, stopped by an error, 3 runs (7 atoms, 405 k-points, spin-polarised): 1.7 to 2.0 min each on 16 vCPUs (AMD EPYC), summing to 5.6 min."]}}